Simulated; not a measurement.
{"formula": "CaY2Pd2", "space_group": "P4/mbm", "property": "plasma frequency and Fermi velocity", "method": {"name": "r²SCAN", "program": "The DFT code and BoltzTraP2 26.3.1", "known_error": "In our tests on 28 metals, its plasma frequencies missed the measured ones by 13% in the median and were mostly too high, most of all in the magnets Fe and FeSn, at 1.7 and 2.6 times the measured."}, "notes": ["BoltzTraP2 interpolated the bands from 576 irreducible k-points. The sums over the Fermi surface are at 300 K, without spin–orbit coupling. The plasma frequency is Drude's, unscreened. All electrons are taken to have one mean free path λ, which isn't calculated. Correlations that make electrons heavier are left out."], "values": {"plasma_frequency_eV": 3.09, "rms_fermi_velocity_1e5_m_per_s": 3.12, "resistivity_times_mean_free_path_1e-16_ohm_m2": 17.4, "lowest_plasma_frequency_eV": 2.97, "highest_plasma_frequency_eV": 3.31, "resistivity_times_mean_free_path_along_best_axis_1e-16_ohm_m2": 15.2, "resistivity_times_mean_free_path_along_worst_axis_1e-16_ohm_m2": 18.7}, "structure": {"cell": {"a": 7.897, "c": 3.907}, "sites": [["Ca", "2a", 0, 0, 0], ["Y", "4h", 0.1585, 0.6585, 0.5], ["Pd", "4g", 0.3678, 0.8678, 0]], "relaxed_in": "r²SCAN", "starting_structure": "a calculated one from the Open Quantum Materials Database"}, "ground_state": {"method": "r²SCAN", "program": "dft", "energy_above_hull_meV_per_atom": 47, "magnetic_order": "none"}, "notes_on_the_results": {"notes": ["The plasma frequency is 2.97 eV in the ab plane and 3.31 along c, with a root mean square of 3.09. On their own k-mesh, these sums have 0.92 states per eV and atom at the Fermi level.", "The resistivity times λ is 18.7 × 10⁻¹⁶ Ω m² in the ab plane and 15.2 along c, with a harmonic mean of 17.4."]}, "run_times": {"this_property": ["r²SCAN single point with band energies (10 atoms, 180 k-points, bands at 42 k-points): 20 s on 4 vCPUs (AMD EPYC).", "r²SCAN single point with band energies, 6 runs (10 atoms, 180 k-points): from 7 s (bands at 320 k-points) to 19 s (bands at 576 k-points) on 16 vCPUs (AMD EPYC), summing to 76 s.", "BoltzTraP2, band interpolation and Boltzmann transport, 4 runs (10 atoms): from 2 s (7 bands, 42 irreducible k-points) to 4 s (8 bands, 576 irreducible k-points) on 4 vCPUs (Intel Xeon), summing to 12 s.", "Together these used 22 vCPU-minutes."]}}